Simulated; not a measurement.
{"formula": "VBrCl2", "space_group": "P-1", "property": "refractive index and optical absorption", "method": {"name": "r²SCAN+U+rVV10 by independent particles, moved to HSE06's gap, without excitons, local fields, phonons or spin–orbit coupling", "program": "dft", "known_error": "We have no test on magnets, and in our tests on 54 other crystals with direct gaps over 1.2 eV, it missed the refractive index measured below the gap by 3% on average."}, "notes": ["In a magnet one shift for all transitions is crude, and those within an ion's own shell, which colour many such crystals, are missing. Local fields would lower the index and the absorption most for light polarised perpendicular to its chains.", "The onsets share the error of HSE06's gap. In our tests on 44 magnetic insulators of 3d metals, HSE06 missed the measured gap, mostly an edge of absorption, by 0.7 eV on average, and was usually too wide.", "The remaining notes are on the crystal's structure and ground state.", "In our tests on five chlorides and bromides, the gap in r²SCAN with a U was up to 1.5 eV too narrow.", "r²SCAN+U+rVV10 can choose the wrong magnetic order, or give one to a crystal that really has none.", "With a U, an order of the d orbitals can distort a crystal far more than it really does."], "values": {"refractive_index_at_long_wavelengths": 1.99, "electronic_permittivity": 3.96, "refractive_index_at_589_nm": 2.07, "refractive_index_at_589_nm_by_polarisation": {"at 25° from c": 1.96, "at 51° from b": 2.04, "at 29° from a": 2.21}, "birefringence_at_long_wavelengths": 0.208, "birefringence_at_589_nm": 0.254, "abbe_number": 14, "onset_of_direct_absorption_at_1_per_μm_eV": 2.89, "onset_above_band_gap_eV": 0.08, "onset_of_direct_absorption_at_10_per_μm_eV": 3.49, "direct_absorption_at_589_nm_per_μm": 0, "efficiency_of_an_ideal_solar_cell_0.5_μm_thick_by_direct_absorption_percent": 5.3}, "structure": {"cell": {"a": 6, "b": 6.212, "c": 6.215, "alpha": 61.7, "beta": 89.79, "gamma": 88.79}, "sites": [["V", "1a", 0, 0, 0], ["V", "1d", 0.5, 0, 0], ["Br", "2i", 0.2459, 0.6787, 0.321], ["Cl", "2i", 0.2442, 0.2927, 0.0109], ["Cl", "2i", 0.2604, 0.9884, 0.7071]], "relaxed_in": "r²SCAN+U+rVV10 (U = 1 eV on V)", "starting_structure": "a calculated one from the Open Quantum Materials Database"}, "ground_state": {"method": "r²SCAN+U+rVV10", "program": "dft", "energy_above_hull_meV_per_atom": 38, "magnetic_order": "antiferromagnetic"}, "notes_on_the_results": {"notes": ["Every transition is moved up by 1.31 eV, which makes the least direct gap 2.82 eV, as in HSE06. That is also its band gap.", "The transition across r²SCAN+U+rVV10's least direct gap is forbidden or nearly so: its Kane energy 2|p|²/m is under 0.01 eV. The first transition at that point whose mean Kane energy is 1 eV or more lies 2.62 eV higher.", "Some polarisation reaches 1 per μm at 2.85 eV, and at 2.94 eV all of them do, a spread of 0.09 eV. The first polarisation lies at 40° from b and the last at 28° from a, 88° apart.", "Up to 10 eV, the mean ε₂, smoothed by 0.1 eV, has peaks of 0.33 at 3.0 eV, 1.6 at 3.6 eV, 5.0 at 5.5 eV and 4.4 at 6.5 eV.", "Sunlight (AM1.5G) offers 3.0 mA/cm² above the band gap of 2.82 eV, of which a film 500 nm thick on a mirror, with no reflection at its front, absorbs 2.3. With only the radiative loss of a perfect absorber with that gap, a film's efficiency would be 5.3%.", "The remaining notes are on the crystal's structure and ground state.", "The crystal's relaxation began in space group Cmcm with 8 atoms in the primitive cell, and didn't keep that symmetry."]}, "run_times": {"this_property": ["HSE06 single point with band energies (16 atoms, 18 k-points, bands at 6 k-points, spin-polarised): 47 s on 16 vCPUs (AMD EPYC).", "r²SCAN+U+rVV10 single point with independent-particle optics (16 atoms, 96 k-points, 24-point k-mesh for the optics, 162 bands, k·p interpolation between the k-points, spin-polarised): 88 s on 16 vCPUs (Intel Xeon).", "r²SCAN+U+rVV10 single point with independent-particle optics (16 atoms, 96 k-points, 1 k-point for the optics, 49 empty bands, spin-polarised): 86 s on 16 vCPUs (AMD EPYC).", "Together these used 59 vCPU-minutes."]}}